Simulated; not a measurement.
{"series": "Films of ScRh3 (space group Pm-3m) with diffuse faces", "what_changes": "the face and the current's direction", "about": "These values are gathered from the members' own records, and the series may have further members that aren't given here. A pair of members is compared in the methods that have both. The methods disagree on it if two put it in opposite orders, each by more than any stated margin, and it's otherwise too close to tell if one is within that margin. Signs are counted likewise. A percentage is null where the mean size is within the margin. Agreement between methods doesn't show that they're right.", "quantities": [{"quantity": "the resistivity at 10 nm and 295 K, in µΩ cm", "methods_and_checks": ["Plane-wave PAW DFT, on perfect crystals, each at its functional's own 0 K lattice. Each film or square line is a flawless single crystal at 295 K, with the bulk's bands, and with walls that are assumed to scatter every electron diffusely. Grain boundaries, liners, surface states and confinement are left out, so the narrowest widths only show that model's limit. It's solved in the relaxation-time approximation, in which each state takes the transport time of the nearest patch of the Fermi surface in the bulk's full Boltzmann solution for scattering by phonons. A mean is over 192 evenly spread orientations, as for long grains in series. This model passed its lab check on elemental metals' films. With diffuse faces the main method differed from 16 measured rises in resistivity of thin single-crystal films, of 6 elemental metals and nearly all from one laboratory, by 39% on average (12 too low), where our limit for passing is 50%, and gave about half of the one magnet's. It differed from 12 less certain values by a factor of 1.5 on average. An earlier study of this model missed a stricter limit on more films. Lines are unchecked. No compound has a firm check. The indices count a conventional cell whose a, b and c are 3.90, 3.90 and 3.90 Å."], "members": [{"member": "(001), with the current along [100]", "r²SCAN": 18.5, "PBEsol": 17.9, "RPBE": 20.7, "r²SCAN with spin–orbit coupling": 20.0}, {"member": "(001), with the current at right angles to [100]", "r²SCAN": 18.5, "PBEsol": 17.9, "RPBE": 20.7, "r²SCAN with spin–orbit coupling": 20.0}, {"member": "(110), with the current along [001]", "r²SCAN": 18.3, "PBEsol": 17.8, "RPBE": 20.4, "r²SCAN with spin–orbit coupling": 19.6}, {"member": "(110), with the current at right angles to [001]", "r²SCAN": 17.3, "PBEsol": 16.8, "RPBE": 19.4, "r²SCAN with spin–orbit coupling": 18.4}, {"member": "(111), with the current along [10-1]", "r²SCAN": 17.9, "PBEsol": 17.3, "RPBE": 20.0, "r²SCAN with spin–orbit coupling": 19.2}, {"member": "(111), with the current at right angles to [10-1]", "r²SCAN": 17.9, "PBEsol": 17.3, "RPBE": 20.0, "r²SCAN with spin–orbit coupling": 19.2}], "agreement": {"margin": 0.2, "all methods": {"on_each_member's_sign": {"agree": 6, "disagree": 0}, "on_each_pair's_order": {"agree": 11, "disagree": 0, "too_close_to_tell": 4}}, "PBEsol against r²SCAN": {"on_each_member's_sign": {"agree": 6, "disagree": 0}, "on_each_pair's_order": {"agree": 11, "disagree": 0, "too_close_to_tell": 4}, "mean_difference": -0.567, "mean_absolute_difference_as_percent_of_the_mean_size": 3.1, "mean_absolute_difference_in_changes_between_members_as_percent_of_their_mean_size": 9.8}, "RPBE against r²SCAN": {"on_each_member's_sign": {"agree": 6, "disagree": 0}, "on_each_pair's_order": {"agree": 11, "disagree": 0, "too_close_to_tell": 4}, "mean_difference": 2.13, "mean_absolute_difference_as_percent_of_the_mean_size": 11.8, "mean_absolute_difference_in_changes_between_members_as_percent_of_their_mean_size": 9.8}, "r²SCAN with spin–orbit coupling against r²SCAN": {"on_each_member's_sign": {"agree": 6, "disagree": 0}, "on_each_pair's_order": {"agree": 11, "disagree": 0, "too_close_to_tell": 4}, "mean_difference": 1.33, "mean_absolute_difference_as_percent_of_the_mean_size": 7.4, "mean_absolute_difference_in_changes_between_members_as_percent_of_their_mean_size": 31.7}}}]}